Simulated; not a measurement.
{"formula": "SrZn4Sn3", "space_group": "P4/mmm", "property": "Mössbauer parameters", "of": {"nucleus": "119Sn"}, "method": {"name": "r²SCAN", "program": "dft", "known_error": "In our tests its isomer shifts missed 27 measured ones by 0.12 mm/s on average, and its splittings were typically a quarter off, and too large for tin(II)."}, "notes": ["The parameters are for atoms at rest. Velocities are for the γ ray of 23.87 keV. The splitting has the sign of eQVzz, for the excited level's tabulated quadrupole moment Q of −132 mb (Stone, IAEA, INDC(NDS)-0833, 2021). A site's number counts its element's sites in the structure's order.", "The isomer shift is against CaSnO₃ or SnO₂, from the density at the nucleus by a straight line that is fitted to the measured shifts of 27 sites. How well it ranks similar crystals hasn't been tested.", "Spin–orbit coupling is left out, which can move the gradients at and beside Sn. In our tests it moved some heavy elements' by next to nothing, and Bi's in Bi₂Se₃ by over half.", "The remaining notes are on the crystal's structure and ground state.", "r²SCAN puts grey tin, the reference for Sn, about 0.1 eV per atom too far below white tin, the metal (against the real difference in Mehl et al., arXiv:2010.07168). So a metal's formation energy can be about 0.1 eV too high for each Sn atom, as our fit to measured intermetallics also finds, with a wide scatter. That changes its energy above the hull only where elemental Sn is a competing phase."], "values": {"sites": {"Sn1": {"isomer_shift_mm_per_s": 1.94, "quadrupole_splitting_mm_per_s": 0.42, "Vzz_1e21_V_per_m2": -5.03, "asymmetry": 0, "Vzz_axis": "along c"}, "Sn2": {"isomer_shift_mm_per_s": 1.87, "quadrupole_splitting_mm_per_s": -0.59, "Vzz_1e21_V_per_m2": 7.17, "asymmetry": 0, "Vzz_axis": "along c (towards a neighbouring Sn)"}}, "mean_isomer_shift_mm_per_s": 1.89}, "structure": {"cell": {"a": 4.814, "c": 8.091}, "sites": [["Sr", "1a", 0, 0, 0], ["Zn", "4i", 0, 0.5, 0.3311], ["Sn", "1b", 0, 0, 0.5], ["Sn", "2h", 0.5, 0.5, 0.1747]], "relaxed_in": "r²SCAN", "starting_structure": "a guess, made by putting other elements into a known structure and scaling its cell"}, "ground_state": {"method": "r²SCAN", "program": "dft", "energy_above_hull_meV_per_atom": 86, "magnetic_order": "none"}, "notes_on_the_results": {"notes": ["By Löwdin's projections, Sn1's valence shell holds 1.71 s and 3.83 p electrons, of which the p orbital along the axis of Vzz holds 1.30 electrons, and the two across it 1.27 each on average; Sn2's valence shell holds 1.52 s and 3.47 p electrons, of which the p orbital along the axis of Vzz holds 1.00 electrons, and the two across it 1.24 each on average. These counts move charge from anions to cations, so they compare only between sites with like neighbours, and to about 0.03 electron. In our tests such counts followed large changes of a gradient, but not always those of about 10%. In a few test crystals an s electron was worth about +3.6 mm/s of shift, and a p electron −0.4."]}, "run_times": {"this_property": ["r²SCAN single point with electric field gradients (8 atoms, 2,016 k-points): 12 s on 16 vCPUs (AMD EPYC).", "r²SCAN single point with electric field gradients (8 atoms, 968 k-points): 19 s on 4 vCPUs (AMD EPYC).", "r²SCAN single point (8 atoms, 486 k-points): 20 s on 4 vCPUs (AMD EPYC).", "Together these used 5.8 vCPU-minutes."]}}